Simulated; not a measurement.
{"formula": "Mg2Pt2In", "space_group": "Immm", "property": "electric field gradients and quadrupole couplings", "method": {"name": "r²SCAN", "program": "dft", "known_error": "These runs use's own PAW data, which differ from the ground state's."}, "notes": ["The gradients are for atoms at rest. Vzz is the tensor's principal value of largest size. A coupling is the size of eQVzz/h, for the isotope's tabulated quadrupole moment Q (Stone, IAEA, INDC(NDS)-0833, 2021).", "Spin–orbit coupling is left out, which can move the gradients at and beside Pt and In. In our tests it moved some heavy elements' by next to nothing, and Bi's in Bi₂Se₃ by over half.", "We haven't compared a gradient at Pt with measurement, so the known error doesn't cover it."], "caution": "Some of these results are doubtful; see the notes after them.", "structure": {"cell": {"a": 4.373, "b": 5.67, "c": 7.435}, "sites": [["Mg", "4i", 0, 0, 0.3067], ["Pt", "4g", 0, 0.2695, 0], ["In", "2b", 0, 0.5, 0.5]], "relaxed_in": "r²SCAN", "starting_structure": "a guess, made by putting other elements into a known structure and scaling its cell"}, "values": {"sites": {"Mg": {"Vzz_1e21_V_per_m2": -1.1, "asymmetry": 0.4, "isotope": "25Mg", "quadrupole_coupling_size_MHz": 5.29, "highest_NQR_line_MHz": 1.54}, "Pt": {"Vzz_1e21_V_per_m2": -26.6, "asymmetry": 0.95, "Vzz_axis": "along b (towards a neighbouring Pt)"}, "In": {"Vzz_1e21_V_per_m2": 29.3, "asymmetry": 0.56, "isotope": "115In", "quadrupole_coupling_size_MHz": 546, "highest_NQR_line_MHz": 88.7}}}, "ground_state": {"method": "r²SCAN", "program": "dft", "energy_above_hull_meV_per_atom": 46, "magnetic_order": "none"}, "notes_on_the_results": {"notes": ["By Löwdin's projections in the DFT code, Pt's d orbitals hold 9.29 electrons, and dxy + dx²−y² − (dxz + dyz)/2 − dz² is +0.14, with z along the axis of Vzz. These counts move charge from anions to cations, so they compare only between sites with like neighbours, and to about 0.03 electron. A positive imbalance makes Vzz more positive, but uneven p orbitals, which aren't counted, often outweigh it.", "The gradient at Pt is what is left of large parts that cancel.", "At Mg and In, a coarser mesh of k-points may change the gradient by up to a quarter, or by 0.04 × 10²¹ V/m² where it is small.", "Where the asymmetry is near 1, Vzz's sign and axis say little."]}, "run_times": {"this_property": ["r²SCAN single point with electric field gradients (5 atoms, 4,800 k-points): 1.9 min on 4 vCPUs (Intel Xeon).", "r²SCAN single point with electric field gradients on a coarser k-mesh as a check (5 atoms, 2,025 k-points): 50 s on 4 vCPUs (Intel Xeon).", "r²SCAN single point (5 atoms, 1,152 k-points): 23 s on 4 vCPUs (AMD EPYC).", "Together these used 12 vCPU-minutes."]}}